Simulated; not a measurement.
{"formula": "HfCuAl2", "space_group": "Cmcm", "property": "optical response and colour of a metal", "method": {"name": "r²SCAN", "program": "dft", "known_error": "In our tests on 21 metals, its reflectance near 633 nm missed the measured one by 4 percentage points in the median, but by 19 to 28 in copper, TiN and AuAl₂, and in an earlier test by 38 in VN."}, "notes": ["The spectrum is that of independent particles, without local fields or spin–orbit coupling. The free electrons' damping isn't calculated, but taken as 0.1 eV. The transitions between bands are smeared by 0.1 eV, and their lifetimes, which would smooth peaks and dips, are left out.", "A reflectance is a flat surface's at normal incidence, and the colour is that of its mirror reflection in daylight. They and ε are means over polarisations. The film is free-standing and has that mean ε, and the sunlight is AM1.5G. The sphere is far smaller than the wavelength, and a value for a range is a mean over photon energy. The dip is the lowest clear local minimum from 390 to 750 nm, and its place is only rough.", "r²SCAN puts the filled d bands of Cu too high, so any transitions from them begin too low, in a true metal by some tenths of an eV.", "The lowest plasmon is taken as the first energy at which ε₁ rises through zero with an ε₂ under 2, or under 5 if that zero is sharp. The strongest peak of energy loss can lie far higher. Over 8 eV ε₁ often grazes zero, so the plasmon can be many eV wide, and another zero could have counted. Its energy hasn't been tested against measurement."], "structure": {"cell": {"a": 3.957, "b": 9.702, "c": 6.615}, "sites": [["Hf", "4c", 0, 0.0689, 0.25], ["Cu", "4c", 0, 0.779, 0.25], ["Al", "8f", 0, 0.3685, 0.0557]], "relaxed_in": "r²SCAN", "starting_structure": "a calculated one from the Alexandria database"}, "values": {"unscreened_plasma_energy_of_free_electrons_eV": 3.53, "least_unscreened_plasma_energy_over_polarisations_eV": 3.27, "polarisation_of_plasmon_and_onset": "along b", "lowest_plasmon_eV": 16.37, "interband_onset_eV": null, "reflectance_percent": {"450 nm": 48, "550 nm": 46, "633 nm": 52, "650 nm": 53}, "permittivity_at_633_nm": {"ε1": 0.26, "ε2": 18}, "dip_in_reflectance": {"wavelength_nm": 520, "reflectance_percent": 45}, "interband_ε2": {"0.5 eV": 47, "0.75 eV": 47, "1 eV": 36, "1.25 eV": 26, "1.5 eV": 23, "2 eV": 17, "3 eV": 18, "5 eV": 13}, "colour_CIELAB": {"L*": 74, "a*": 4, "b*": 0, "C*": 4}, "sunlight_absorbed_by_an_opaque_piece_percent": 45, "daylight_through_a_10_nm_film_percent": 27, "width_of_hyperbolic_range_eV": 0.0, "absorption_of_a_small_sphere_in_water_um2_per_um3": {"400 to 700 nm": 13, "700 to 1350 nm": 5.4}, "mean_interband_ε2_from_800_to_2500_nm": 36}, "ground_state": {"method": "r²SCAN", "program": "dft", "energy_above_hull_meV_per_atom": 71, "magnetic_order": "none"}, "notes_on_the_results": {"notes": ["The free electrons' plasma energy is 3.53 eV (3.6 along a, 3.7 along b and 3.3 along c). The plasmon is given for light polarised along b, where the crystal conducts best. That polarisation's ε₁ first rises through zero at 0.75 eV, but with an ε₂ of 44 that is too damped to count as a plasmon. The lowest zero that is sharp, or has little loss, is the plasmon at 16.37 eV.", "For light polarised along b, the ε₂ of the transitions between bands is already over 1 at 0.3 eV, the lowest energy that is looked at, so no onset is given. A clear window, in which it stays under 1 just above the plasmon, is looked for only where the plasmon lies under 5 eV.", "At 633 nm, by axis, ε is 1.7 + 14i along a, −3.7 + 19i along b and 2.8 + 22i along c. Depending on the polarisation, it reflects 46% along a, 57% along b and 53% along c, a contrast of 10 points by the unrounded values.", "The absorption of a small sphere of it in water has no strong, clear peak between 0.5 and 5 eV, but rises to 42 μm² per μm³ by 5 eV. The sphere's plasmon needs ε₁ near −3.5 and a small ε₂.", "From 2.90 eV to 4.43 eV, ε₁ is negative for one polarisation and positive for another, and that is the widest of several such stretches. But to count as hyperbolic it has to be larger in size than ε₂ in both, and no such range is 0.05 eV wide. Within that stretch it comes nearest at 3.55 eV, where ε is 4.2 + 17i along a, 2.7 + 13i along b and −4.1 + 17i along c."]}, "run_times": {"this_property": ["r²SCAN single point with independent-particle optics (8 atoms, 540 k-points, 270-point k-mesh for the optics, 102 bands, k·p interpolation between the k-points): 3.9 min on 4 vCPUs (Intel Xeon)."]}}